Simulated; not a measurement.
{"formula": "LiPuZrS4", "space_group": "Imma", "property": "Bader charges", "method": {"name": "r²SCAN, with Bader's analysis of the density", "program": "our DFT code", "known_error": "In our tests on over 100 crystals, our DFT code's and VASP's mean charges of an element differed by 0.01 e in the median, and by about 0.3 e at most, in perchlorates, where our DFT code's match a calculation with all the electrons."}, "notes": ["A Bader charge is not an oxidation state: in a salt it's usually smaller, and in an alloy it also counts how the atoms share the space.", "Our own script averages the atoms' charges, and gives any maximum of the density on a bond between two like atoms of a non-metal or metalloid to those atoms.", "Electrons between the atoms, as in an electride, count as an atom's unless the density has a maximum there.", "The values leave out spin–orbit coupling.", "The remaining notes are on the crystal's structure and ground state.", "A partly filled 5f shell has several states in r²SCAN, and a calculation can end in one that is up to 0.1 eV per atom above the lowest, with another gap and another ranking of the magnetic orders.", "r²SCAN puts the filled 5f levels of plutonium too high and the empty ones too low, which can close a gap, and then makes its magnetic order unreliable.", "r²SCAN can give a metal moments that are too large, or that the real one lacks, and can choose the wrong order."], "caution": "The crystal's structure or ground state is in some doubt; see the notes after the results.", "values": {"mean_charges_e": {"Li": 0.91, "Pu": 1.84, "Zr": 2.2, "S": -1.24}, "mean_basin_volumes_Å3": {"Li": 4.3, "Pu": 20.2, "Zr": 12.6, "S": 32.8}}, "structure": {"cell": {"a": 7.526, "b": 8.097, "c": 11.085}, "sites": [["Li", "4e", 0, 0.25, 0.623], ["Pu", "4a", 0, 0, 0], ["Zr", "4c", 0.25, 0.25, 0.25], ["S", "8h", 0, 0.0286, 0.2503], ["S", "8i", 0.2474, 0.25, 0.019]], "relaxed_in": "r²SCAN", "starting_structure": "a calculated one from the Alexandria database"}, "ground_state": {"method": "r²SCAN", "program": "our DFT code", "energy_above_hull_meV_per_atom": 33, "magnetic_order": "ferromagnetic", "kind_of_order_is_decided_in_this_method": false}, "notes_on_the_results": {"notes": ["The remaining notes are on the crystal's structure and ground state.", "The ground state's moments on plutonium are the spins alone, without the orbital moments that spin–orbit coupling brings. The real moments on plutonium, and their order, may be quite different, or they may vanish.", "The magnetic order is undecided, since the lowest states are too close to rank with confidence.", "The ground state's bands, in r²SCAN, touch or overlap only slightly, and that functional can close a real gap.", "Spin–orbit coupling takes the ground state's density of states at the Fermi level from 0.04 to 0.33 per eV per atom."]}, "run_times": {"this_property": ["Our DFT code, r²SCAN single point with Bader charges (14 atoms, 288 k-points, spin-polarised): 52 s on 16 vCPUs (Intel Xeon)."]}}